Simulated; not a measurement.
{"formula": "CrPd12Al3", "space_group": "P4/mmm", "property": "magnetic ground state among collinear orders", "method": {"name": "r²SCAN", "program": "dft", "known_error": "On metals of V to Ni other than oxides and halides in our tests, it told rightly whether a magnet has a net moment or is an antiferromagnet in 82 of 96, made strong magnets' net moments 14% too large on average, and gave moments to 13 of 22 that have no magnetic order. Its competing phases and elements may have used any of our builds. Put on one zero, their energies agreed within 0.13 meV per atom in nine of ten, but about one magnetic run in fifty ended in another state."}, "notes": ["The moments are spins alone, and a site's is that within a sphere whose radius is about 0.4 of its atom's shortest bond.", "r²SCAN puts the magnetic metals Cr, Fe and Co too low in energy beside many of their compounds, so one that has been made can seem unstable, most of all where that element is among its competing phases.", "Plain r²SCAN's moments in the antiferromagnetic metals that we tested were about right where the measured ones are large, but 1 to 2 μB too high where those are about 2 μB or less. Plain r²SCAN also gives moments, small or large, to many metals that have no magnetic order."], "caution": "Some of these results are doubtful; see the notes after them.", "structure": {"cell": {"a": 3.884, "c": 15.448}, "sites": [["Cr", "1a", 0, 0, 0], ["Pd", "1c", 0.5, 0.5, 0], ["Pd", "1d", 0.5, 0.5, 0.5], ["Pd", "2h", 0.5, 0.5, 0.2502], ["Pd", "4i", 0, 0.5, 0.1266], ["Pd", "4i", 0, 0.5, 0.3752], ["Al", "1b", 0, 0, 0.5], ["Al", "2g", 0, 0, 0.2529]], "relaxed_in": "r²SCAN", "starting_structure": "a calculated one from the Alexandria database"}, "values": {"magnetic_order": "antiferromagnetic", "kind_of_order_is_decided_in_this_method": true, "net_moment_μB_per_formula_unit": 0.0, "site_moments_μB": {"Cr": [3.36, -3.36]}, "list_of_orders": [{"order": "the ground state's order (spins opposed in all of the Cr–Cr pairs at 3.88 Å and all at 15.45 Å)", "energy_meV_per_magnetic_atom": -93}, {"order": "spins opposed in all of the Cr–Cr pairs at 3.88 Å and none at 15.45 Å", "energy_meV_per_magnetic_atom": -92}, {"order": "spins opposed in half of the Cr–Cr pairs at 3.88 Å and none at 15.45 Å", "energy_meV_per_magnetic_atom": -37}, {"order": "spins opposed in half of the Cr–Cr pairs at 3.88 Å and all at 15.45 Å", "energy_meV_per_magnetic_atom": -35}, {"order": "parallel spins", "energy_meV_per_magnetic_atom": 0}]}, "ground_state": {"method": "r²SCAN", "program": "dft", "energy_above_hull_meV_per_atom": 36}, "notes_on_the_results": {"notes": ["By their coarse meshes of k-points, the list's energies can be several meV off.", "Spins are opposed in all of the Cr–Cr pairs at 3.88 Å and in none at 5.49 Å. The spins form alternating (111) layers, 2.7 Å apart.", "This is the lowest state found from six collinear starts. The list's distances and energies, per Cr, are from rougher runs with fewer k-points, on the structure relaxed from parallel spins. With the two compared states relaxed and with the full k-points, this state lies 92 meV per Cr below parallel spins. The list leaves out further states, from −0.8 up."]}}